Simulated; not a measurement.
{"material": "amorphous SiO₂/largely crystalline HfO₂ with an oxide layer of 75% Ca and 25% Sr", "family": "dipole layers between amorphous silica and largely crystalline hafnia", "design": {"dopant": "Sr", "codopant": "Ca", "share": 75}, "added_cations_1e14_per_cm2": {"Ca": 5.44, "Sr": 1.81}, "method": "Learned potentials made this structure. NEP89 quenched the two films, and PET-MAD relaxed them, and then, with every mass set to 25 u, melted the middle of the stack at 5000 K, held it at 3200 K for 4.5 ps, cooled it to 1400 K in 9 ps and then to 100 K, and relaxed it. r²SCAN at 500 eV (PAW, Γ point, dipole correction) then relaxed it for up to 12 steps, towards 0.12 eV/Å. Atoms tagged 0 stayed where the potentials put them, and those tagged 2 moved as one body. The undoped stacks' and crystalline oxides' values were calculated beforehand in the DFT code, with the same PAW files. A threshold shift is the vacuum step of a blank, which is the same stack with a layer of HfO₂, less this stack's.", "check_against_measurements": "This method missed its check: for six elements, differences between mean shifts were 0.32 V off, where 0.25 was allowed and predicting no change gives 0.44. That supports a large change's direction, and not its size. The other quantities are unchecked. No measured shift was compared for Ca. Measured with Sr alone, in other stacks: the most negative of five caps of unknown dose (Kirsch et al., Applied Physics Letters, 2008), whose shifts were 0.25 to 0.6 V in size (Sivasubramani et al., VLSI Symposium 2007).", "limits": "There is no silicon channel, gate metal or fixed charge, and the layer was put at the interface by hand. The potentials have no explicit long-range electrostatics. PET-MAD's energies favour large dipoles more than r²SCAN's do, so it probably exaggerates differences between layers. The slab's free faces can set its gap. The melt's height is fixed by an assumed volume for each oxide, which the added thickness mostly repeats.", "note": "This is one small glass. Its step scatters from glass to glass by 0.6 to 1.2 V, depending on the layer, so only the mean of many is a prediction. A state's shares are as the DFT code divides it among the atoms, and another division would give other shares.", "zero_of_the_shifts": "The blank only adds HfO₂ to HfO₂, which should shift nothing, yet its vacuum step lies 0.26 ± 0.05 V from that of the stack with no layer, for an unknown cause. So the zero of these shifts is unsure by about that much, and those from the blank were mostly more negative than the measured ones.", "threshold_shift_of_all_cells_V": {"mean": -0.994, "standard_error": 0.088, "cells": 128, "mean_from_the_stack_with_no_layer": -0.729}, "r2SCAN": {"vacuum_step_hafnia_less_silica_eV": 1.99, "slab_gap_eV": 1.521, "highest_filled_state_shares": {"Si": 0.0, "O": 0.95, "Hf": 0.05, "Sr": 0.0, "Ca": 0.0}, "lowest_empty_state_shares": {"Si": 0.39, "O": 0.6, "Hf": 0.0, "Sr": 0.0, "Ca": 0.01}, "threshold_shift_V": -4.011, "largest_force_left_eV_per_angstrom": 0.088, "dopants": {"Ca": {"effective_coordination_number": 5.27, "oxygen_bond_angstrom": 2.391, "share_of_its_oxygens_on_Si": 0.52, "share_of_its_oxygens_on_Hf": 0.58}, "Sr": {"effective_coordination_number": 4.66, "oxygen_bond_angstrom": 2.444, "share_of_its_oxygens_on_Si": 0.78, "share_of_its_oxygens_on_Hf": 0.67}}, "Si_O_Si_bridges": 38, "oxygens_on_one_Si": 19, "O_O_bonds": 0}, "structure_from_the_learned_potentials": {"cell_angstrom": [10.5, 10.5, 28.0], "elements": "Si O O Si O O Si O O O O O O O O O O O Si Si O Si O O O O Si Si O O Si O O Si Si O Si O Si Si O O O O Si Si O O O O O O O Si Si O O O Si Si Si O O Si O O O Si O O O Si O Hf Hf O Hf O O O Hf O O Hf O O O O O O Hf Hf Hf O O O O Hf O Hf Hf O O Hf Hf O O Hf O Hf Hf O Hf O Hf O Hf O O O O O Hf O O Hf O O O Hf O O O O O O O O O O O Hf O Hf Sr O Ca Ca Ca Ca O O O O Sr Ca O O O Ca", "tags": "1101100101110010011011110110010001000101000001111001001000110110100010101112221221122122211212112222111212211222211211112211221211212112212211121111111111111111", "positions_angstrom": [[2.544, 7.955, 12.396], [3.504, 6.856, 9.475], [6.627, 9.704, 5.201], [9.045, 0.55, 10.408], [0.37, 7.586, 14.616], [6.718, 4.893, 7.395], [4.509, 2.993, 8.108], [5.878, 2.926, 8.981], [7.6, 8.615, 7.492], [10.083, 10.309, 14.297], [7.365, 9.572, 12.649], [9.036, 9.583, 9.67], [5.556, 5.339, 5.057], [1.045, 4.351, 5.718], [4.08, 9.482, 9.528], [8.348, 3.036, 8.058], [1.243, 9.675, 5.332], [7.323, 4.933, 9.883], [7.268, 6.335, 13.466], [0.204, 8.68, 6.108], [1.346, 8.537, 11.497], [6.871, 0.559, 12.311], [2.353, 6.399, 12.751], [1.548, 1.059, 13.338], [4.457, 6.346, 7.177], [7.402, 1.613, 13.449], [4.51, 7.952, 10.145], [7.862, 9.688, 6.278], [9.864, 2.401, 6.021], [7.391, 4.756, 13.944], [4.021, 10.445, 8.217], [7.293, 3.114, 5.61], [2.915, 6.08, 5.084], [0.725, 2.401, 9.548], [3.371, 5.82, 8.24], [4.822, 3.277, 6.528], [7.117, 3.914, 8.638], [4.05, 8.135, 11.664], [1.555, 5.878, 5.974], [4.858, 1.899, 15.67], [3.652, 4.265, 8.657], [3.831, 10.454, 5.097], [1.917, 5.953, 7.555], [3.85, 1.557, 8.307], [6.113, 4.17, 6.056], [0.329, 3.692, 12.378], [6.05, 7.418, 9.979], [9.913, 1.413, 9.367], [2.585, 5.944, 15.488], [1.891, 1.73, 5.95], [5.171, 9.845, 7.236], [1.894, 1.421, 10.04], [8.015, 0.734, 6.766], [0.844, 2.901, 6.454], [7.408, 6.511, 10.296], [9.223, 9.119, 5.6], [2.683, 10.059, 7.382], [0.941, 3.118, 8.068], [10.459, 0.853, 13.142], [8.9, 8.473, 8.53], [2.395, 0.167, 5.895], [2.82, 8.855, 13.731], [5.281, 0.6, 12.193], [8.362, 2.306, 6.587], [10.021, 0.22, 11.687], [4.749, 7.971, 5.178], [0.517, 7.113, 5.716], [4.431, 6.442, 5.563], [8.648, 7.102, 9.334], [0.293, 8.938, 7.715], [0.352, 3.443, 10.75], [5.069, 9.499, 5.637], [8.197, 7.275, 14.36], [9.665, 0.652, 17.468], [1.188, 9.008, 18.85], [3.82, 9.174, 21.123], [4.938, 7.425, 21.412], [6.303, 0.422, 22.884], [5.171, 7.46, 19.371], [3.819, 5.679, 21.124], [4.935, 0.424, 21.409], [9.914, 2.44, 13.147], [5.057, 0.358, 15.318], [7.601, 9.168, 22.513], [3.82, 2.176, 21.122], [2.286, 7.415, 18.951], [9.071, 5.671, 21.124], [6.347, 2.168, 20.926], [8.745, 0.418, 22.935], [6.147, 2.9, 15.642], [8.995, 5.832, 18.88], [2.353, 9.172, 22.517], [2.931, 6.389, 17.409], [3.496, 3.926, 22.936], [10.066, 4.048, 19.205], [4.894, 3.929, 19.316], [8.745, 3.917, 22.934], [4.935, 3.927, 21.41], [8.75, 7.42, 22.941], [7.598, 2.167, 22.51], [1.491, 9.239, 15.246], [10.094, 7.523, 19.311], [0.097, 9.428, 16.931], [2.35, 2.174, 22.512], [7.924, 2.958, 14.721], [1.054, 3.925, 22.886], [9.072, 9.168, 21.123], [1.103, 5.773, 14.185], [2.671, 8.489, 16.653], [10.189, 7.42, 21.415], [10.185, 3.919, 21.41], [1.101, 9.163, 20.933], [7.6, 5.669, 22.513], [5.398, 8.893, 17.105], [6.467, 9.04, 18.724], [3.502, 7.427, 22.943], [1.804, 2.276, 15.046], [7.53, 7.173, 18.277], [2.097, 4.564, 17.862], [5.235, 0.194, 19.092], [6.349, 9.166, 20.929], [6.308, 7.42, 22.886], [3.951, 10.237, 17.247], [0.922, 2.048, 17.025], [6.304, 3.923, 22.884], [2.35, 5.675, 22.516], [10.171, 5.069, 12.814], [1.097, 2.168, 20.928], [8.884, 2.35, 16.374], [0.311, 3.982, 17.324], [6.348, 5.67, 20.928], [7.806, 6.605, 11.855], [1.098, 5.668, 20.93], [2.413, 0.45, 15.754], [2.527, 10.489, 18.642], [3.496, 0.426, 22.934], [9.07, 2.167, 21.12], [7.914, 10.296, 17.839], [1.059, 7.419, 22.891], [1.054, 0.424, 22.885], [4.311, 1.881, 17.213], [5.872, 5.641, 18.772], [10.314, 0.322, 19.259], [10.186, 0.419, 21.411], [3.372, 1.89, 11.962], [4.794, 5.8, 17.106], [1.319, 9.735, 9.708], [5.262, 9.08, 13.772], [6.379, 2.315, 18.606], [2.714, 2.381, 18.955], [1.817, 3.608, 13.029], [0.675, 3.993, 15.282], [5.738, 6.794, 13.561], [9.82, 5.758, 17.056], [4.738, 5.068, 14.808], [9.367, 8.447, 12.861], [7.469, 4.502, 18.486], [3.74, 2.701, 14.725], [7.617, 1.065, 10.865], [8.965, 7.767, 16.363]]}, "structure_after_r2SCAN": {"cell_angstrom": [10.5, 10.5, 28.0], "elements": "Si O O Si O O Si O O O O O O O O O O O Si Si O Si O O O O Si Si O O Si O O Si Si O Si O Si Si O O O O Si Si O O O O O O O Si Si O O O Si Si Si O O Si O O O Si O O O Si O Hf Hf O Hf O O O Hf O O Hf O O O O O O Hf Hf Hf O O O O Hf O Hf Hf O O Hf Hf O O Hf O Hf Hf O Hf O Hf O Hf O O O O O Hf O O Hf O O O Hf O O O O O O O O O O O Hf O Hf Sr O Ca Ca Ca Ca O O O O Sr Ca O O O Ca", "tags": "1101100101110010011011110110010001000101000001111001001000110110100010101112221221122122211212112222111212211222211211112211221211212112212211121111111111111111", "positions_angstrom": [[2.751, 7.966, 12.37], [3.544, 6.848, 9.463], [6.627, 9.704, 5.201], [9.065, 0.546, 10.325], [0.474, 7.748, 14.332], [6.718, 4.893, 7.395], [4.509, 2.993, 8.108], [5.876, 2.931, 8.97], [7.6, 8.615, 7.492], [10.058, 10.483, 14.238], [7.463, 9.725, 12.547], [9.025, 9.533, 9.676], [5.556, 5.339, 5.057], [1.045, 4.351, 5.718], [4.104, 9.46, 9.49], [8.348, 3.036, 8.058], [1.243, 9.675, 5.332], [7.349, 4.93, 9.871], [7.368, 6.445, 13.373], [0.204, 8.68, 6.108], [1.541, 8.569, 11.486], [6.889, 0.668, 12.162], [2.541, 6.398, 12.686], [1.57, 1.095, 13.167], [4.457, 6.346, 7.177], [7.359, 1.804, 13.234], [4.591, 7.942, 10.09], [7.862, 9.688, 6.278], [9.864, 2.401, 6.021], [7.54, 4.873, 13.784], [4.021, 10.445, 8.217], [7.293, 3.114, 5.61], [2.915, 6.08, 5.084], [0.711, 2.372, 9.514], [3.371, 5.82, 8.24], [4.822, 3.277, 6.528], [7.117, 3.914, 8.638], [4.232, 8.111, 11.613], [1.555, 5.878, 5.974], [4.934, 2.084, 15.462], [3.652, 4.265, 8.657], [3.831, 10.454, 5.097], [1.917, 5.953, 7.555], [3.85, 1.557, 8.307], [6.113, 4.17, 6.056], [0.34, 3.762, 12.235], [6.12, 7.409, 9.837], [9.982, 1.298, 9.226], [2.549, 6.123, 15.383], [1.891, 1.73, 5.95], [5.171, 9.845, 7.236], [1.917, 1.458, 10.016], [8.015, 0.734, 6.766], [0.844, 2.901, 6.454], [7.475, 6.524, 10.22], [9.223, 9.119, 5.6], [2.683, 10.059, 7.382], [0.941, 3.118, 8.068], [10.474, 0.954, 13.046], [8.935, 8.461, 8.504], [2.395, 0.167, 5.895], [3.079, 8.856, 13.684], [5.317, 0.632, 11.965], [8.362, 2.306, 6.587], [10.066, 0.27, 11.59], [4.749, 7.971, 5.178], [0.517, 7.113, 5.716], [4.431, 6.442, 5.563], [8.719, 7.046, 9.22], [0.293, 8.938, 7.715], [0.217, 3.433, 10.621], [5.069, 9.499, 5.637], [8.272, 7.42, 14.248], [9.736, 0.69, 17.149], [1.324, 9.102, 18.581], [3.899, 9.302, 20.822], [5.016, 7.554, 21.111], [6.381, 0.551, 22.583], [5.22, 7.579, 19.037], [3.897, 5.807, 20.822], [5.014, 0.553, 21.108], [9.931, 2.532, 13.029], [5.241, 0.563, 15.131], [7.68, 9.296, 22.211], [3.899, 2.305, 20.82], [2.356, 7.485, 18.811], [9.149, 5.8, 20.822], [6.425, 2.297, 20.624], [8.824, 0.547, 22.633], [6.195, 3.113, 15.468], [9.091, 5.934, 18.613], [2.431, 9.301, 22.215], [3.001, 6.432, 17.306], [3.575, 4.054, 22.634], [10.13, 4.152, 18.926], [4.971, 4.068, 19.016], [8.824, 4.045, 22.632], [5.013, 4.055, 21.108], [8.828, 7.548, 22.639], [7.676, 2.296, 22.209], [1.657, 9.281, 15.12], [10.156, 7.657, 18.971], [0.271, 9.499, 16.697], [2.428, 2.303, 22.21], [7.968, 3.078, 14.556], [1.132, 4.053, 22.584], [9.15, 9.296, 20.822], [1.134, 5.892, 14.035], [2.765, 8.588, 16.569], [10.268, 7.548, 21.114], [10.264, 4.048, 21.109], [1.179, 9.292, 20.631], [7.679, 5.797, 22.211], [5.491, 8.995, 16.748], [6.543, 9.088, 18.399], [3.58, 7.555, 22.641], [1.89, 2.332, 14.854], [7.59, 7.241, 18.011], [2.14, 4.598, 17.625], [5.393, 0.311, 18.708], [6.427, 9.294, 20.627], [6.387, 7.548, 22.585], [4.083, 10.386, 17.04], [0.979, 2.102, 16.719], [6.382, 4.051, 22.583], [2.428, 5.803, 22.214], [10.247, 5.184, 12.613], [1.175, 2.297, 20.626], [8.913, 2.453, 16.195], [0.342, 4.046, 17.066], [6.426, 5.798, 20.626], [7.892, 6.713, 11.75], [1.176, 5.797, 20.629], [2.57, 0.515, 15.499], [2.644, 10.624, 18.417], [3.574, 0.554, 22.633], [9.148, 2.296, 20.819], [8.102, 10.088, 17.372], [1.137, 7.548, 22.59], [1.133, 0.553, 22.584], [4.305, 2.067, 16.96], [5.976, 5.751, 18.486], [10.342, 0.459, 18.938], [10.264, 0.547, 21.109], [3.46, 1.986, 11.879], [4.848, 5.881, 16.846], [1.324, 9.782, 9.776], [5.474, 9.15, 13.856], [6.455, 2.511, 18.334], [2.74, 2.498, 18.734], [1.858, 3.636, 12.764], [0.769, 4.073, 15.028], [5.838, 6.881, 13.444], [9.917, 5.839, 16.772], [4.667, 5.224, 14.581], [9.438, 8.573, 12.782], [7.563, 4.604, 18.178], [3.818, 2.803, 14.449], [7.66, 1.149, 10.702], [9.021, 7.988, 16.276]]}, "run_times": ["melt and quench of 2 cells with the learned potential PET-MAD, 64 runs (160 atoms): 1,913 to 5,039 s each on 4 vCPUs (AMD EPYC, Intel Xeon).", "r²SCAN relaxation, 128 runs (160 atoms): 140 to 830 s each on 16 vCPUs (AMD EPYC, Intel Xeon).", "HSE06 single point, 4 runs (160 atoms): 437 to 638 s each on 16 vCPUs (AMD EPYC)."]}